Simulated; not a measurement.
{"property": "capture of carriers at a defect's level", "host": "monoclinic HfO₂", "formula": "HfO2", "space_group": "P2_1/c", "defect": "W on a site of Hf next to Zr on a site of Hf", "symbol": "W_Hf–Zr_Hf", "level": "(+1/0)", "series": ["Capture at the levels of W_Hf–Zr_Hf in monoclinic HfO₂", "Capture at the (+1/0) level of W_Hf in monoclinic HfO₂, alone and with a neighbouring defect", "Capture at the (+1/0) level of Zr_Hf in monoclinic HfO₂, alone and with a neighbouring defect"], "method": "Every value is calculated by DFT, and not measured, in our plane-wave PAW DFT code. Each is under its method's name: the screened hybrid HSE06; DD-r²SCAN, which is r²SCAN with a share of 1/ε∞ = 0.22 of unscreened exact exchange; the middle-range hybrid HISS; or plain r²SCAN, whose gap is too narrow. The cell has 144 sites, on r²SCAN's lattice, with one mean-value k-point and smooth cutoffs centred on 510 eV (HSE06 and HISS) and 540 eV (DD-r²SCAN and r²SCAN). Each charge's start came from a search of many sites, shapes and spins in r²SCAN and HSE06, on an earlier build. HSE06 relaxed those starts. To find two states that a downhill path joins, one charge's structure is then given the other charge and relaxed. Each method relaxed both states at those spins, and followed each along the line through the minima, with closed shells kept unpolarised. Lower electronic states were searched for at both minima's structures, and not at the other points. The points take a looser SCF tolerance than the default, which moved a test's energy by under 0.2 meV. Where the carrier leaves its orbital on the defect, the difference of the two curves is extended as a straight line. Levels have Kumagai and Oba's correction (Phys. Rev. B 89, 195205), and count from that method's own band edges. The ions beyond the cell are added, as a second vibration that a point charge displaces, to the relaxation energies, Huang–Rhys factors, light, barriers and cross-sections. Cross-sections follow Alkauskas, Yan and Van de Walle (Phys. Rev. B 90, 075202), on each method's anharmonic curves. All take HSE06's electron–phonon coupling with the bands within 26 meV of the edge, uncorrected for the cell's charge, and a point charge's Sommerfeld factor at HSE06's harmonic mean mass. That analysis is by our own code. There is no spin–orbit coupling, dispersion term, vibrational entropy or narrowing of the gap by vibrations.", "lab_check": {"result": "This kind missed most of the marks that were set before it was compared with measurements. Only its levels passed. The figures are HSE06's, mostly for Si, Ge and GaN, and no gate oxide or silicon nitride was checked.", "levels": "Passed in HSE06 and DD-r²SCAN, and missed in the other two. 55 of 57 were found, and missed by 0.13 eV on average (10% of the gap), and by up to 0.67. DD-r²SCAN's missed by 0.13, HISS's by 0.18 and r²SCAN's by 0.28. Differences within a host missed by 0.14 eV, which is 90% of their mean size, though those over 0.2 eV had the right sign in 93% of pairs. The only three in oxides (Ga₂O₃ and ZnO) were all about 0.4 eV too shallow (34 to 71% of their depth). HSE06's gaps of GaN and AlN are 8% too narrow, and the other hybrids' 5 to 16% too wide. Oxides' gaps may be further off.", "relaxation_energies": "Missed. 20 were too large by 0.17 eV on average (53% of the measured mean), as an offset and not a factor, and the other hybrids' were larger still. In GaN about 0.07 eV of that comes from how the measured ones are defined. Changes within a host were good to 28%, and those over 0.1 eV had the right sign in 96% of pairs. Ten phonon energies were 37% too low, largely as they leave out the ions beyond the cell.", "light": "Missed. All 16 energies were too low, by 0.45 eV on average (17%; DD-r²SCAN's missed by 12% and HISS's by 11%) and by up to 1.3 in ZnO, though changes over 0.2 eV within a host all had the right sign. Ten widths in GaN were within 11% on average, but their order was unreliable.", "cross_sections": "Missed badly. 30 of 44 got a value. The 16 that release under three times their relaxation energy were off by a median factor of 10, and by up to 10⁵. The other 14 were off by a median factor of about 6,000, and by up to 10¹⁰ or more, nearly all too low, as were all 7 at attractive centres.", "barriers": "Missed. The cross-sections' own had a value for only 11, which missed by 0.02 eV on average, or as much as their size. Of the 16 classical barriers on the curves, 8 were under 0.1 eV, and the rest were 0.12 to 2.3 eV. So a high barrier or a small cross-section here doesn't show that the real capture is slow."}, "known_error": "A random sample, of 69 levels of 25 defects, was repeated in HSE06 in a cell about twice as large, at one k-point. In gaps over 2 eV the levels moved by 0.3% of the gap on average, the relaxation energies by 1.5% of their mean and the barriers by 5% of theirs. In narrower gaps those were 1.3%, 7% and 27%, the last mostly in a few cases. Cross-sections typically moved under twofold, but at worst by over 10⁵ (in Ge). By the later, fuller set of those repeats, about one in nine distances between the minima, and one in seven Huang–Rhys factors, moved by 10% or more. Searching 26 crossings in all coordinates changed their barriers by about 20% of their mean, and lowered 5 by over 0.1 eV. In a small cell, VASP's HSE06 repeated 172 sums of the two relaxation energies to 0.3% of their mean in the wider gaps, and to 0.5% in the narrower. In one more it ended in another electronic state, and was 55% higher. A barrier that rests on an extended curve is rough. Searching 61 defects again, with three times the random moves, found a lower state at 7 of their 183 stable charges (4%).", "definitions": "Q is the mass-weighted distance along the straight line from the higher charge's minimum (x = 0) to the lower's (x = 1). A charge's relaxation energy is its energy at the other's structure above its own minimum. Its phonon energy is from the cell's curvature along Q about that minimum, and its Huang–Rhys factor counts the phonons in its relaxation. A barrier on the curves is the least classical energy at which the two states meet, with the carrier at its band's edge. Tunnelling or a crossing off the line can make a real activation energy far lower, and a repulsive centre's field adds to it. Marcus's is (released − λ)²/4λ, for the mean relaxation energy λ, where the two are within twofold. A capture is inverted if it releases more than the final charge's relaxation energy. Light's energies are vertical ones, between the level and that band's edge. They're given where they lie in the gap and both charges keep the carrier on the defect, and don't show that it glows. A width is at half height, for a Gaussian. It takes one vibration along the line for all those in the cell, and so is narrower than they would give wherever soft and stiff ones both take part. A cross-section is for direct capture by many phonons alone, into one final structure, and is the coefficient over √(3kT/m), with the density-of-states mass. It leaves out capture through excited or hydrogen-like states, other vibrations, Auger capture and light, so a real one can be far larger. The carrier is taken to be in its band, though many oxides trap holes by themselves. A host's atom between the sites, with an empty site beside it, has sometimes just swung aside by about 1 Å, with its bonds whole. A small v is a vacancy.", "notes_with_values_in_HSE06_unless_they_name_another_method": ["In this host HSE06 traps a hole with no defect, about 0.11 eV from its band's edge. So a defect binds one only by as much as its level is deeper than that."], "band_gap_eV": {"HSE06": 5.72, "DD-r²SCAN": 6.58, "HISS": 6.58, "r²SCAN": 4.59}, "level_above_valence_band_eV": {"HSE06": 3.47, "DD-r²SCAN": 3.76, "HISS": 3.88, "r²SCAN": 2.78}, "distance_between_the_minima_u½Å": {"HSE06": 1.7, "DD-r²SCAN": 1.71, "HISS": 1.66, "r²SCAN": 1.65}, "longest_move_of_an_atom_Å": {"HSE06": 0.11, "DD-r²SCAN": 0.11, "HISS": 0.1, "r²SCAN": 0.1}, "part_of_each_relaxation_energy_from_ions_beyond_the_cell_eV": 0.28, "states": [{"charge": 1, "net_spin_μB": 1, "structure_in_HSE06": "One W lies on a 7-fold site of Hf, with 7 O at 1.91 to 2.20 Å. One Zr lies on a 7-fold site of Hf, with 7 O at 2.03 to 2.25 Å. Those two atoms are 3.89 Å apart.", "relaxation_energy_eV": {"HSE06": 0.96, "DD-r²SCAN": 1.0, "HISS": 1.04, "r²SCAN": 0.89}, "phonon_energy_meV": {"HSE06": 46, "DD-r²SCAN": 47, "HISS": 50, "r²SCAN": 44}, "Huang_Rhys_factor": {"HSE06": 18.0, "DD-r²SCAN": 19.0, "HISS": 19.0, "r²SCAN": 17.0}}, {"charge": 0, "net_spin_μB": 2, "structure_in_HSE06": "One W lies on a 7-fold site of Hf, with 7 O at 2.02 to 2.19 Å. One Zr lies on a 7-fold site of Hf, with 7 O at 2.04 to 2.27 Å. Those two atoms are 3.91 Å apart.", "relaxation_energy_eV": {"HSE06": 0.99, "DD-r²SCAN": 1.04, "HISS": 1.08, "r²SCAN": 0.9}, "phonon_energy_meV": {"HSE06": 45, "DD-r²SCAN": 46, "HISS": 48, "r²SCAN": 43}, "Huang_Rhys_factor": {"HSE06": 19.0, "DD-r²SCAN": 20.0, "HISS": 20.0, "r²SCAN": 18.0}}], "electron_capture": {"reaction": "W_Hf–Zr_Hf(+1) + e⁻ → W_Hf–Zr_Hf(0)", "centre": "attractive", "energy_released_eV": {"HSE06": 2.25, "DD-r²SCAN": 2.82, "HISS": 2.69, "r²SCAN": 1.8}, "barrier_rests_on_an_extended_curve_in": "HSE06", "Marcus's_barrier_eV": {"HSE06": 0.41, "DD-r²SCAN": 0.79, "HISS": 0.63, "r²SCAN": 0.23}, "emitted_light_eV": {"HSE06": 1.26, "DD-r²SCAN": 1.77, "HISS": 1.61, "r²SCAN": 0.91}, "its_width_at_0_K_eV": {"HSE06": 0.56, "DD-r²SCAN": 0.58, "HISS": 0.59, "r²SCAN": 0.52}, "absorbed_light_that_frees_the_carrier_eV": {"HSE06": 3.22, "DD-r²SCAN": 3.82, "HISS": 3.73, "r²SCAN": 2.69}, "doubts_on_the_cross_section": "An attractive centre often captures much faster through its hydrogen-like states.", "direct_multiphonon_cross_section_at_300_K_cm²": {"HSE06": 7.2e-18, "DD-r²SCAN": 1.1e-20, "HISS": 2.1e-19, "r²SCAN": 2e-16}, "its_range_among_the_hybrids_in_decades": 2.8, "in_HSE06": {"coupling_eV_per_u½Å": 0.02, "coupling_taken_at": "W_Hf–Zr_Hf(0)", "Sommerfeld_factor_at_300_K": 10.0, "coefficient_at_300_K_cm³_per_s": 6.8e-11, "cross_section_cm²": {"150 K": 4.6e-18, "450 K": 1.8e-17}, "its_activation_energy_near_300_K_eV": 0.05}}, "hole_capture": {"reaction": "W_Hf–Zr_Hf(0) + h⁺ → W_Hf–Zr_Hf(+1)", "centre": "neutral", "energy_released_eV": {"HSE06": 3.47, "DD-r²SCAN": 3.76, "HISS": 3.88, "r²SCAN": 2.78}, "barrier_rests_on_an_extended_curve_in": "HSE06, DD-r²SCAN, HISS and r²SCAN", "Marcus's_barrier_eV": {"HSE06": 1.58, "DD-r²SCAN": 1.84, "HISS": 1.88, "r²SCAN": 1.0}, "emitted_light_eV": {"HSE06": 2.5, "DD-r²SCAN": 2.76, "HISS": 2.84, "r²SCAN": 1.89}, "its_width_at_0_K_eV": {"HSE06": 0.53, "DD-r²SCAN": 0.54, "HISS": 0.56, "r²SCAN": 0.51}, "absorbed_light_that_frees_the_carrier_eV": {"HSE06": 4.46, "DD-r²SCAN": 4.81, "HISS": 4.96, "r²SCAN": 3.68}, "doubts_on_the_cross_section": "In HSE06 the capture releases over three times its relaxation energy, where one vibration gives far too little, and other routes usually take over.", "direct_multiphonon_cross_section_at_300_K_cm²": {"HSE06": "under 1e-24", "DD-r²SCAN": "under 1e-24", "HISS": "under 1e-24", "r²SCAN": 9e-24}, "in_HSE06": {"coupling_eV_per_u½Å": 0.023, "coupling_taken_at": "W_Hf–Zr_Hf(+1)", "Sommerfeld_factor_at_300_K": 1.0}}, "agreement_between_methods": {"the_level_lies": {"in the gap's upper half": "HSE06, DD-r²SCAN, HISS and r²SCAN"}, "the_lower_barrier_on_the_curves_is": {"the electron's": "HSE06, DD-r²SCAN, HISS and r²SCAN"}, "the_electron's_capture_is": {"inverted": "HSE06, DD-r²SCAN, HISS and r²SCAN"}, "the_hole's_capture_is": {"inverted": "HSE06, DD-r²SCAN, HISS and r²SCAN"}, "range_of_λ_among_the_hybrids_as_percent_of_its_mean": 8}, "atoms_in_HSE06": {"orbital_that_takes_the_carrier": "By Löwdin's projections at x = 0.5 and one k-point, which can make like atoms differ, it has 68% on W1 (mostly d) and 7% on O1 (mostly p), and 1% on the half of the atoms that is furthest from the defect.", "bonds_and_near_distances_that_change_most_Å_from_+1_to_0": ["O1–W1 1.911 → 2.052", "O1–Zr1 2.164 → 2.040", "O5–W1 2.047 → 2.130", "Hf1–O1 2.186 → 2.113", "O2–W1 1.948 → 2.015", "Hf2–O5 2.285 → 2.222"], "columns": "atom | place at x = 0, in Å from the defect's middle | move to x = 1, in Å | moments at x = 0 and 1, in μB | Bader charges likewise", "nearest_atoms": ["W1 | 1.45 -1.28 -0.22 | 0.04 -0.04 -0.02 | 0.77 1.53 | 2.88 2.50", "Zr1 | -1.45 1.28 0.22 | 0.04 -0.02 0.01 | 0.01 0.02 | 2.74 2.73", "O1 | 0.35 0.12 0.49 | -0.07 0.05 0.03 | 0.02 0.07 | -1.26 -1.31", "O2 | -0.12 -2.41 -0.46 | -0.08 0.02 0.00 | 0.03 0.05 | -1.28 -1.32", "O3 | 0.75 -0.68 -2.01 | -0.02 0.04 -0.01 | 0.02 0.03 | -1.30 -1.32", "O4 | -0.24 2.75 -0.50 | -0.02 0.04 0.01 | 0.00 0.00 | -1.35 -1.35", "O5 | 2.96 -0.24 -1.13 | 0.08 0.03 -0.06 | 0.02 0.04 | -1.34 -1.37", "O6 | 2.04 -2.74 1.15 | 0.05 -0.04 0.06 | 0.03 0.05 | -1.35 -1.37", "O7 | -0.67 1.91 2.10 | -0.01 0.01 0.03 | 0.00 0.00 | -1.35 -1.35", "O8 | -2.07 -0.21 -1.17 | -0.02 0.01 -0.01 | 0.00 0.00 | -1.40 -1.40", "O9 | -2.99 2.39 1.21 | -0.01 0.00 0.01 | 0.00 0.00 | -1.40 -1.41", "O10 | 2.56 -0.31 1.38 | 0.02 0.00 -0.01 | 0.01 0.03 | -1.36 -1.37", "O11 | 2.51 -2.82 -1.39 | 0.01 -0.03 0.01 | 0.01 0.04 | -1.38 -1.38", "O12 | -2.56 2.31 -1.40 | 0.00 0.01 -0.01 | 0.00 0.00 | -1.40 -1.41", "Hf1 | 1.04 0.85 2.43 | -0.02 -0.02 -0.04 | 0.01 0.02 | 2.77 2.77", "Hf2 | 4.12 -1.76 -2.38 | -0.01 0.01 0.01 | 0.01 0.01 | 2.77 2.77"]}, "curves_in_HSE06": {"columns": "x | Q in u½Å | the cell's energy in eV above its own minimum, of W_Hf–Zr_Hf(+1) | of W_Hf–Zr_Hf(0). Brackets mark a point that the curve leaves out, as one charge's electrons are changing their state there or before it, and a dash one that wasn't obtained.", "points": ["-1.75 | -2.98 | 2.622 | –", "-1.32 | -2.24 | 1.418 | (3.545)", "-0.89 | -1.50 | 0.615 | (2.527)", "-0.44 | -0.75 | 0.149 | 1.492", "0.00 | 0.00 | 0.000 | 0.710", "0.25 | 0.42 | 0.045 | 0.397", "0.50 | 0.85 | 0.176 | 0.176", "0.75 | 1.27 | 0.389 | 0.044", "1.00 | 1.70 | 0.681 | 0.000", "1.45 | 2.46 | 1.377 | 0.138", "1.93 | 3.28 | (2.369) | 0.599", "2.43 | 4.12 | – | 1.402", "2.94 | 5.00 | – | 2.606"]}, "host_crystal": {"primitive_cell_Å": ["5.1136 0.0000 -0.0068", "0.0000 5.1816 0.0000", "-0.8647 0.0000 5.2237"], "supercell_matrix": [[-1, 2, -1], [1, 2, 1], [2, -1, -1]], "nearest_image_Å": 12.4, "means_over_directions_in_r²SCAN": {"optical_permittivity": 4.55, "static_permittivity": 17.6, "mean_longitudinal_optical_phonon_meV": 83}, "masses_of_one_band_and_valley_in_HSE06": {"electron": {"density_of_states": 1.6, "harmonic_mean": 1.3}, "hole": {"density_of_states": 3.1, "harmonic_mean": 2.7}}}, "run_times": ["HSE06 relaxation and search for lower electronic states in our DFT code, 3 runs (144 atoms): 45 to 49 s each on one H100.", "HSE06 in our DFT code: both charges' relaxations, the points of both curves, and the searches for lower electronic states (144 atoms): 342 s on one H100.", "HSE06 relaxation of the perfect supercell, and band edges in the primitive cell, in our DFT code (144 atoms): 19 s on one H200.", "HSE06 electron–phonon couplings with the band edges in our DFT code (144 atoms): 221 s on one H100.", "DD-r²SCAN in our DFT code: both charges' relaxations, the points of both curves, and the searches for lower electronic states (144 atoms): 453 s on one H100.", "DD-r²SCAN relaxation of the perfect supercell, and band edges in the primitive cell, in our DFT code (144 atoms): 17 s on one H200.", "HISS in our DFT code: both charges' relaxations, the points of both curves, and the searches for lower electronic states (144 atoms): 402 s on one H100.", "HISS relaxation of the perfect supercell, and band edges in the primitive cell, in our DFT code (144 atoms): 49 s on one H200.", "r²SCAN in our DFT code: both charges' relaxations, the points of both curves, and the searches for lower electronic states (144 atoms): 1,720 s on 32 vCPUs (AMD EPYC 9755).", "r²SCAN relaxation of the perfect supercell, and band edges in the primitive cell, in our DFT code (144 atoms): 20 s on 32 vCPUs (AMD EPYC)."]}